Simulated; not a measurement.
{"formula": "KSbS2", "space_group": "C2/c", "property": "effective masses", "method": {"name": "r²SCAN+rVV10 without spin–orbit coupling or phonons, as the bare bands' conductivity masses, averaged over each edge's carriers at 300 K", "program": "The DFT code and BoltzTraP2 26.3.1", "known_error": "In our tests against HSE06 with spin–orbit coupling, r²SCAN's mean masses were 8% off for the electrons of 12 semiconductors and 13% off for the holes of nine, which were mostly too light."}, "notes": ["A carrier's mass is the harmonic mean over directions.", "The distance to the next band is the least at one k-point, among the states within 0.1 eV of the edge.", "Spin–orbit coupling on its heavy atoms can change the masses markedly.", "Coordinates of k are in the reciprocal axes of the conventional cell.", "The remaining notes are on the crystal's structure and ground state.", "The gap in r²SCAN+rVV10 is typically 20 to 30% too narrow, by our tests."], "structure": {"cell": {"a": 8.845, "b": 8.908, "c": 6.871, "beta": 122.15}, "sites": [["K", "4e", 0, 0.14, 0.25], ["Sb", "4e", 0, 0.5962, 0.25], ["S", "8f", 0.2037, 0.425, 0.2235]], "relaxed_in": "r²SCAN+rVV10", "starting_structure": "a calculated one from the Materials Project"}, "values": {"electron_mass_mₑ": 0.61, "electron_masses_by_direction_mₑ": {"at 5° from a": 0.41, "along b": 0.44, "at 5° from the normal to the ab plane": 4.8}, "electron_density_of_states_mass_mₑ": 1.4, "effective_density_of_conduction_states_at_300_K_per_cm3": 4.3e+19, "conduction_bottom_at": "near k = (0.03, 1, −0.25)", "distance_to_the_next_conduction_band_eV": 0.0, "hole_mass_mₑ": 0.85, "hole_masses_by_direction_mₑ": {"at 20° from a": 0.57, "along b": 0.79, "at 20° from the normal to the ab plane": 2.0}, "hole_density_of_states_mass_mₑ": 0.89, "effective_density_of_valence_states_at_300_K_per_cm3": 2.1e+19, "valence_top_at": "zone-boundary point k = (0, 1, 0)", "distance_to_the_next_valence_band_eV": 0.55}, "ground_state": {"method": "r²SCAN+rVV10", "program": "dft", "energy_above_hull_meV_per_atom": 0, "magnetic_order": "none"}, "run_times": {"this_property": ["r²SCAN+rVV10 single point with band energies, 5 runs (8 atoms, 36 k-points): from 6 s (bands at 76 k-points) to 12 s (bands at 279 k-points) on 16 vCPUs (AMD EPYC), summing to 45 s.", "r²SCAN+rVV10 single point with band energies, 2 runs (8 atoms, 36 k-points): 7 s (bands at 8 k-points) and 7 s (bands at 1 k-point) on 4 vCPUs (AMD EPYC).", "BoltzTraP2, band interpolation and Boltzmann transport (8 atoms, 3 bands, 594 irreducible k-points): 27 s on 4 vCPUs (AMD EPYC).", "Together these used 15 vCPU-minutes."]}}